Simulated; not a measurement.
{"formula": "YCu2ScO4", "space_group": "P-3m1", "property": "Raman spectrum", "method": {"name": "harmonic modes at Γ, from force constants, Born charges and Raman tensors by perturbation theory in r²SCAN, with Placzek's formula for a powder's areas at 532 nm and 300 K, off resonance", "program": "The DFT code, with our own scripts for the modes, their symmetries and their areas", "known_error": "In our tests on 40 insulators, half of 110 measured Raman lines were met within 1.4%, and nine in ten within 7%; the line of largest area was the one that is measured strongest in 8 of 10 crystals (whose spectra we took from memory), and no efficiency was set against a measured one."}, "notes": ["Strongest means of largest area. Widths aren't calculated, and a narrow line may stand taller.", "Only a few kinds of bond are examined in naming a mode's motion, so it may also stretch others.", "The remaining notes are on the crystal's structure and ground state.", "r²SCAN binds monovalent Cu in oxides too weakly against divalent Cu and the metal, by about 0.1 eV for each Cu atom in our test against measurement. So it makes Cu₂O unstable against CuO and Cu, though the real one is stable.", "r²SCAN puts Cu's and Ag's filled d levels too high, so such a compound's gap is typically 0.8 to 1.5 eV too narrow, and can close."], "caution": "Some of these results are doubtful; see the notes after them.", "values": {"lines_allowed_by_symmetry": 6, "strongest_line_cm-1": 108, "strongest_line_percent_of_area": 31, "strongest_line_efficiency_1e-9_per_cm_per_sr": 97, "total_efficiency_1e-9_per_cm_per_sr": 310, "lines": [{"frequency_cm-1": 108, "symmetry": "Eg", "area_percent_of_strongest": 100, "kinetic_energy_and_motion": "Cu 99%; shifts CuO₂ groups"}, {"frequency_cm-1": 224, "symmetry": "A1g", "area_percent_of_strongest": 9, "kinetic_energy_and_motion": "Cu 84%, O 16%; shifts CuO₂ groups"}, {"frequency_cm-1": 371, "symmetry": "Eg", "area_percent_of_strongest": 66, "kinetic_energy_and_motion": "O 100%; turns CuO₂ groups"}, {"frequency_cm-1": 402, "symmetry": "Eg", "area_percent_of_strongest": 78, "kinetic_energy_and_motion": "O 99%; bends CuO₂ groups"}, {"frequency_cm-1": 688, "symmetry": "A1g", "area_percent_of_strongest": 65, "kinetic_energy_and_motion": "O 100%; stretches Cu–O symmetrically"}, {"frequency_cm-1": 737, "symmetry": "A1g", "area_percent_of_strongest": 4, "kinetic_energy_and_motion": "O 84%, Cu 16%; stretches Cu–O antisymmetrically"}], "optical_modes_by_where_symmetry_allows_them": {"Raman": "3A1g + 3Eg", "infrared": "4A2u + 4Eu"}, "mean_electronic_permittivity": 5.09}, "structure": {"cell": {"a": 3.381, "c": 11.348}, "sites": [["Y", "1a", 0, 0, 0], ["Cu", "2d", "1/3", "2/3", 0.2569], ["Sc", "1b", 0, 0, 0.5], ["O", "2d", "1/3", "2/3", 0.0969], ["O", "2d", "1/3", "2/3", 0.4165]], "relaxed_in": "r²SCAN", "starting_structure": "a calculated one from the Open Quantum Materials Database"}, "ground_state": {"method": "r²SCAN", "program": "dft", "energy_above_hull_meV_per_atom": 59, "magnetic_order": "none"}, "notes_on_the_results": {"notes": ["The line at 402 cm⁻¹ is 78% as strong as the strongest, so the calculation's error could make them change places.", "For the three strongest lines, the sites with at least 15% of the kinetic energy are: Cu (99%) in the Eg line at 108 cm⁻¹; O1 (87%) in the Eg line at 402 cm⁻¹; O2 (87%) in the Eg line at 371 cm⁻¹. An element's sites are numbered in the structure's order.", "With a least direct gap of only 2.70 eV in r²SCAN, the Raman strengths are rough, and in our test a gap of 1.2 eV gave ZnO the wrong strongest line. They grow fast as a gap narrows, so any error in the gap shows in them, and a laser of 2.33 eV that is near the real gap, or above it, gives other strengths, by resonance.", "Its harmonic spectrum, by frozen waves, has a mode of 19i cm⁻¹ at K, so the crystal may distort at 0 K, and all of this is for the undistorted structure."]}, "run_times": {"this_property": ["r²SCAN DFPT Γ-point phonons, permittivity and Born charges with their ground state (8 atoms, 144 k-points, further k-points of its own for the field's response): 16 s on 16 vCPUs (AMD EPYC).", "r²SCAN DFPT Raman tensors and χ⁽²⁾ with their ground state (8 atoms, 98 k-points, further k-points of its own for the field's response): 40 s on 16 vCPUs (Intel Xeon).", "Together these used 15 vCPU-minutes."]}}